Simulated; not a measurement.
{"formula": "AgAuZn2", "space_group": "P4/mmm", "property": "optical response and colour of a metal", "method": {"name": "r²SCAN", "program": "dft", "known_error": "In our tests on 21 metals, its reflectance near 633 nm missed the measured one by 4 percentage points in the median, but by 19 to 28 in copper, TiN and AuAl₂, and in an earlier test by 38 in VN."}, "notes": ["The spectrum is that of independent particles, without local fields or spin–orbit coupling. The free electrons' damping isn't calculated, but taken as 0.1 eV. The transitions between bands are smeared by 0.1 eV, and their lifetimes, which would smooth peaks and dips, are left out.", "A reflectance is a flat surface's at normal incidence, and the colour is that of its mirror reflection in daylight. They and ε are means over polarisations. The film is free-standing and has that mean ε, and the sunlight is AM1.5G. The sphere is far smaller than the wavelength, and a value for a range is a mean over photon energy. The dip is the lowest clear local minimum from 390 to 750 nm, and its place is only rough.", "r²SCAN puts the filled d bands of Ag and Au too high, so any transitions from them begin too low, in a true metal by some tenths of an eV.", "The lowest plasmon is taken as the first energy at which ε₁ rises through zero with an ε₂ under 2, or under 5 if that zero is sharp."], "structure": {"cell": {"a": 4.288, "c": 3.382}, "sites": [["Ag", "1a", 0, 0, 0], ["Au", "1c", 0.5, 0.5, 0], ["Zn", "2e", 0, 0.5, 0.5]], "relaxed_in": "r²SCAN", "starting_structure": "a calculated one from the Alexandria database"}, "values": {"unscreened_plasma_energy_of_free_electrons_eV": 9.15, "least_unscreened_plasma_energy_over_polarisations_eV": 9.02, "polarisation_of_plasmon_and_onset": "none, as they are those of the mean ε", "lowest_plasmon_eV": null, "interband_onset_eV": null, "reflectance_percent": {"450 nm": 72, "550 nm": 70, "633 nm": 74, "650 nm": 75}, "permittivity_at_633_nm": {"ε1": -14, "ε2": 13}, "dip_in_reflectance": {"wavelength_nm": 550, "reflectance_percent": 70}, "interband_ε2": {"0.5 eV": 54, "0.75 eV": 17, "1 eV": 6.1, "1.25 eV": 3.4, "1.5 eV": 4.3, "2 eV": 12, "3 eV": 6.3, "5 eV": 3.6}, "plasmonic_quality_−ε1/ε2_at_633_nm": 1.1, "colour_CIELAB": {"L*": 88, "a*": 0, "b*": 0, "C*": 0}, "sunlight_absorbed_by_an_opaque_piece_percent": 17, "daylight_through_a_10_nm_film_percent": 27, "width_of_hyperbolic_range_eV": 0.0, "absorption_of_a_small_sphere_in_water_um2_per_um3": {"400 to 700 nm": 18, "700 to 1350 nm": 1.7}, "mean_interband_ε2_from_800_to_2500_nm": 12}, "ground_state": {"method": "r²SCAN", "program": "dft", "energy_above_hull_meV_per_atom": 19, "magnetic_order": "none"}, "notes_on_the_results": {"notes": ["The free electrons' plasma energy is 9.15 eV (9.2 across c and 9.0 along c). The mean ε₁ first rises through zero at 7.11 eV, but with an ε₂ of 2.8 that is too damped to count as a plasmon. With such a loss a zero counts only if its width is under a fifth of its energy, and this one's width is 6.58 eV. The mean ε has no plasmon up to 22 eV.", "Up to 8 eV, the mean ε₂ of the transitions between bands has a local peak of 13 at 2.2 eV. It is already over 1 at 0.3 eV, the lowest energy that is looked at, so no onset is given.", "At 633 nm, depending on the polarisation, it reflects 74% across c and 72% along c, a contrast of 2 points.", "The absorption of a small sphere of it in water has no strong, clear peak between 0.5 and 5 eV, but rises to 130 μm² per μm³ by 5 eV. The sphere's plasmon needs ε₁ near −3.5 and a small ε₂.", "From 7.07 eV to 7.19 eV, ε₁ is negative for one polarisation and positive for another. But to count as hyperbolic it has to be larger in size than ε₂ in both, and no such range is 0.05 eV wide. Within that stretch it comes nearest at 7.14 eV, where ε is 0.06 + 2.9i across c and −0.05 + 2.6i along c.", "The remaining notes are on the crystal's structure and ground state.", "The crystal's relaxation began in space group Cmmm with 4 atoms in the primitive cell, and ended within 0.03 Å of the higher symmetry of space group P4/mmm.", "The crystal lies 19 meV per atom above another structure of this formula, a measured one (COD 2310025) in space group Fm-3m."]}, "run_times": {"this_property": ["r²SCAN single point with independent-particle optics (4 atoms, 882 k-points, 441-point k-mesh for the optics, 52 bands, k·p interpolation between the k-points): 38 s on 4 vCPUs (Intel Xeon)."]}}